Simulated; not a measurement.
{"formula": "Cu2HgSiSe2S2", "space_group": "Fmm2", "property": "band gap under pressure", "method": {"name": "r²SCAN, from cells of slightly less and more volume with the shape and atoms relaxed, at 0 K", "program": "dft", "known_error": "In our tests of r²SCAN on nine mostly stiff crystals without moments, the gap's dE/d ln V was on average 1.0 eV from the measured one and its dE/dP 7 meV per GPa, though a soft crystal's error per GPa can be many times that."}, "notes": ["The slopes leave out spin–orbit coupling, which can change them.", "The remaining notes are on the crystal's structure and ground state.", "r²SCAN puts Cu's and Ag's filled d levels too high, so such a compound's gap is typically 0.6 to 1.1 eV too narrow, and can close."], "values": {"gap_slope_with_pressure_meV_per_GPa": 43.3, "gap_slope_with_log_volume_eV": -3.08, "least_direct_gap_slope_with_log_volume_eV": -3.08, "hydrostatic_bulk_modulus_GPa": 71.2}, "structure": {"cell": {"a": 7.92, "b": 7.962, "c": 10.574}, "sites": [["Cu", "8b", 0.25, 0.25, 0], ["Hg", "4a", 0, 0, 0.2376], ["Si", "4a", 0, 0, 0.7272], ["Se", "8c", 0, 0.2195, 0.8681], ["S", "8d", 0.2167, 0, 0.6043]], "relaxed_in": "r²SCAN", "starting_structure": "a calculated one from the Open Quantum Materials Database"}, "ground_state": {"method": "r²SCAN", "program": "dft", "energy_above_hull_meV_per_atom": 23, "band_gap_eV": 0.53, "band_gap_with_spin_orbit_eV": 0.53, "magnetic_order": "none"}, "notes_on_the_results": {"notes": ["With 2% less and more volume (steps of 0.02 in ln V), and the shape and atoms relaxed, the pressure changes by +1.50 and −1.35 GPa, which is a bulk modulus of 71.2 GPa. Each 1% of volume changes a by 0.36%, b by 0.27% and c by 0.37%.", "The r²SCAN gap changes by +64 meV when squeezed and by −60 meV when stretched, so dE/d ln V is −3.08 eV and dE/dP is 43.3 meV per GPa.", "The gap stays direct, so the least direct gap has nearly the same slope."]}, "run_times": {"this_property": ["r²SCAN relaxation in a fixed cell, 6 runs (8 atoms, 245 k-points): from 10 s (1 step) to 18 s (5 steps) on 16 vCPUs (AMD EPYC), summing to 86 s.", "r²SCAN single point with band energies, 3 runs (8 atoms, 128 k-points): from 19 s (bands at 32 k-points) to 23 s (bands at 50 k-points) on 4 vCPUs (AMD EPYC), summing to 64 s.", "Together these used 27 vCPU-minutes."]}}